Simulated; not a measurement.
{"material": "amorphous Si₀.₇Hf₀.₃O₂ on 4H-SiC", "family": "amorphous insulators on GaN and silicon carbide", "design": {"channel": "4H-SiC", "host": "Si", "guest": "Hf", "share": 0.3, "nitrogen": 0}, "what": "one cell of amorphous Si₀.₇Hf₀.₃O₂", "formula": "Hf11O74Si26", "method": "Quenched from the melt with the learned potential PET-MAD, which also gave the vibrations, and relaxed with its cell in r²SCAN (our DFT code). The gap with vibrations is from one snapshot, so its difference from the gap at rest is noisy. A gap is at Γ. It passes over one filled level for every 20 anions, and up to as many empty ones that are spread over fewer than ten atoms. The optical permittivity is from r²SCAN in VASP.", "check_against_measurements": {"summary": "Barriers for holes were compared with 18 photoemission values from three groups, mostly of simple oxides on GaN. A change of insulator within one group's values was 0.63 eV off, against 1.03 eV for predicting no change, but among the metal oxides alone it was hardly better than predicting no change. Barriers for electrons failed the same check (1.6 eV off, no better than no change), and oxynitrides, the interface's own dipole and the other properties are unchecked.", "properties": {"barrier for holes": {"bar": "missed, with an error in a change of 0.63 eV, where 0.5 was allowed and predicting no change gives 1.03", "least_change_taken_as_resolved": "0.65 eV"}}, "failed": {"barrier for electrons": "an error in a change of 1.63 eV, against a bar of 0.50 and 1.60 for predicting no change"}}, "known_limit": "Against 12 measured cases on GaN and SiC, ten of this method's conduction edges were within about 0.8 eV, as often high as low. MgO's was about 3 eV too low, and that of an oxide of Al and Ti 1.5 eV too high. So a change in the barrier for electrons between insulators was no better than predicting none.", "caveats": ["By our own rule, a cell is partly crystallised if its cations' strongest Bragg peak is over half a perfect crystal's. Glassy ones have 0.15 to 0.4 of it, and some lie between.", "The hybrid's gaps of these glasses can miss those of real films by about 2 eV either way. Silica's is 9.9 eV against a measured 8.9 (Afanas'ev and Stesmans, 2000), and MgO's barriers on GaN are 2.3 eV for holes and 0.1 for electrons, against a measured 1.2 and 2.8 (Supardan and colleagues, 2019)."], "quench_ps": 13.8, "partly_crystallised": false, "density_g_cm3": 3.359, "optical_permittivity_zz": 2.321, "gap_ev": {"r2scan": 5.598, "hse06": 6.633, "dielectric_dependent_pbe0": 9.173, "dielectric_dependent_pbe0_with_vibrations": 8.801}, "cations": {"Hf": {"anions_around": 4.727, "median_bond_angstrom": 1.95}, "Si": {"anions_around": 4.0, "median_bond_angstrom": 1.623}}, "largest_force_left_ev_angstrom": 0.051, "structure_from_learned_potential": {"lattice_angstrom": [[12.277, 0.0, 0.0], [0.0, 12.277, 0.0], [0.0, 0.0, 12.277]], "sites_fractional": [["O", 0.7848, 0.1081, 0.2264], ["O", 0.2598, 0.3273, 0.5001], ["O", 0.6154, 0.0623, 0.4188], ["O", 0.311, 0.618, 0.6013], ["Si", 0.8871, 0.0733, 0.3065], ["Si", 0.4821, 0.0628, 0.4248], ["Hf", 0.8155, 0.7989, 0.3412], ["Si", 0.6993, 0.7113, 0.1468], ["O", 0.4391, 0.0601, 0.2986], ["O", 0.4216, 0.7316, 0.8119], ["O", 0.7066, 0.8449, 0.1648], ["Si", 0.307, 0.9486, 0.5345], ["O", 0.6711, 0.8363, 0.6913], ["O", 0.788, 0.8955, 0.9399], ["O", 0.0672, 0.2216, 0.4708], ["Si", 0.9637, 0.3801, 0.6635], ["Hf", 0.3022, 0.4291, 0.3824], ["O", 0.9424, 0.7636, 0.9919], ["O", 0.2575, 0.3169, 0.0999], ["Hf", 0.281, 0.1273, 0.738], ["O", 0.9987, 0.1637, 0.9123], ["Si", 0.8666, 0.658, 0.9676], ["O", 0.4481, 0.1728, 0.4879], ["Si", 0.8008, 0.5596, 0.7458], ["O", 0.4244, 0.2346, 0.7002], ["O", 0.7105, 0.4841, 0.808], ["Si", 0.3248, 0.2684, 0.2015], ["O", 0.5747, 0.663, 0.1528], ["O", 0.153, 0.5292, 0.051], ["O", 0.997, 0.4656, 0.1858], ["O", 0.0814, 0.393, 0.602], ["O", 0.7445, 0.6179, 0.6436], ["O", 0.7596, 0.0624, 0.772], ["Si", 0.0291, 0.4555, 0.3124], ["O", 0.143, 0.7234, 0.3407], ["O", 0.0193, 0.3655, 0.9933], ["O", 0.7442, 0.2784, 0.8359], ["O", 0.5118, 0.6564, 0.5383], ["O", 0.9864, 0.3229, 0.7788], ["Si", 0.0811, 0.0613, 0.9336], ["Si", 0.7124, 0.1525, 0.8561], ["Si", 0.4072, 0.5837, 0.5163], ["O", 0.894, 0.9548, 0.1049], ["O", 0.9446, 0.7544, 0.422], ["O", 0.7759, 0.6719, 0.2464], ["O", 0.5364, 0.9177, 0.869], ["O", 0.8579, 0.1729, 0.4049], ["O", 0.2363, 0.6571, 0.906], ["Si", 0.4527, 0.7037, 0.1209], ["O", 0.1498, 0.0923, 0.0442], ["Si", 0.6547, 0.3672, 0.7919], ["Si", 0.2243, 0.7182, 0.5976], ["O", 0.5697, 0.0289, 0.1243], ["O", 0.3956, 0.7658, 0.2219], ["O", 0.1813, 0.0633, 0.8458], ["O", 0.8425, 0.6458, 0.8371], ["O", 0.4745, 0.7879, 0.0211], ["Si", 0.052, 0.6803, 0.4246], ["Hf", 0.6871, 0.9266, 0.816], ["O", 0.5387, 0.3444, 0.8594], ["Si", 0.0303, 0.4797, 0.0591], ["Si", 0.9139, 0.8919, 0.9924], ["Hf", 0.6821, 0.1909, 0.3565], ["O", 0.2458, 0.2015, 0.2816], ["O", 0.6199, 0.3448, 0.668], ["O", 0.2743, 0.8205, 0.5296], ["Si", 0.4446, 0.8318, 0.9017], ["O", 0.8961, 0.307, 0.5724], ["O", 0.3483, 0.5836, 0.3975], ["O", 0.9483, 0.3615, 0.3627], ["Si", 0.4845, 0.2295, 0.8193], ["Hf", 0.2596, 0.198, 0.9946], ["O", 0.0112, 0.0965, 0.2811], ["O", 0.3906, 0.3564, 0.2714], ["Hf", 0.7317, 0.0005, 0.1013], ["O", 0.3632, 0.6111, 0.0782], ["O", 0.3984, 0.1766, 0.1292], ["O", 0.5801, 0.21, 0.237], ["Si", 0.9425, 0.2678, 0.4541], ["Hf", 0.6491, 0.7258, 0.5806], ["O", 0.9005, 0.4905, 0.6924], ["Hf", 0.2393, 0.7962, 0.2387], ["Si", 0.2876, 0.7499, 0.8288], ["Si", 0.044, 0.2868, 0.8907], ["O", 0.0094, 0.5605, 0.3885], ["O", 0.2072, 0.95, 0.2398], ["O", 0.5812, 0.1413, 0.8251], ["O", 0.7049, 0.7886, 0.4498], ["Hf", 0.5089, 0.3082, 0.5569], ["O", 0.8591, 0.9551, 0.3488], ["O", 0.7511, 0.6703, 0.0309], ["Si", 0.1503, 0.2879, 0.5563], ["O", 0.1772, 0.28, 0.8827], ["O", 0.1575, 0.4292, 0.3197], ["O", 0.3132, 0.8654, 0.8958], ["O", 0.1096, 0.68, 0.5453], ["Hf", 0.1646, 0.0739, 0.3249], ["O", 0.2112, 0.7582, 0.7229], ["O", 0.6306, 0.3043, 0.4508], ["O", 0.0117, 0.9507, 0.9255], ["O", 0.4291, 0.9565, 0.4822], ["Si", 0.501, 0.1135, 0.1932], ["O", 0.9382, 0.5557, 0.005], ["O", 0.3808, 0.175, 0.884], ["Si", 0.2365, 0.6304, 0.0355], ["O", 0.3143, 0.9967, 0.657], ["O", 0.4345, 0.4508, 0.522], ["O", 0.1762, 0.2036, 0.6519], ["O", 0.7288, 0.1069, 0.9777], ["O", 0.1905, 0.7345, 0.1021], ["O", 0.2192, 0.0185, 0.4654]]}, "structure_after_r2scan": {"lattice_angstrom": [[12.183, -0.495, -0.285], [-0.495, 12.412, -0.26], [-0.285, -0.26, 12.708]], "sites_fractional": [["O", 0.7754, 0.0972, 0.2458], ["O", 0.2627, 0.3476, 0.5202], ["O", 0.6083, 0.0793, 0.4283], ["O", 0.3317, 0.6237, 0.5849], ["Si", 0.8738, 0.0669, 0.3279], ["Si", 0.474, 0.0766, 0.4312], ["Hf", 0.8472, 0.7933, 0.353], ["Si", 0.6873, 0.7268, 0.1227], ["O", 0.4294, 0.0714, 0.3071], ["O", 0.4043, 0.6905, 0.8055], ["O", 0.6724, 0.8524, 0.1015], ["Si", 0.2998, 0.9518, 0.5336], ["O", 0.7078, 0.8456, 0.6635], ["O", 0.814, 0.8779, 0.8951], ["O", 0.0664, 0.24, 0.4854], ["Si", 0.968, 0.3866, 0.6717], ["Hf", 0.3069, 0.427, 0.3951], ["O", 0.9395, 0.7796, 0.0249], ["O", 0.263, 0.3292, 0.1242], ["Hf", 0.2753, 0.1341, 0.7379], ["O", 0.9842, 0.1633, 0.909], ["Si", 0.8748, 0.6632, 0.9928], ["O", 0.4442, 0.1846, 0.4949], ["Si", 0.8267, 0.5553, 0.7744], ["O", 0.4234, 0.242, 0.7055], ["O", 0.7461, 0.4699, 0.8337], ["Si", 0.3189, 0.2623, 0.2162], ["O", 0.5649, 0.6635, 0.1313], ["O", 0.1401, 0.5155, 0.0408], ["O", 0.0042, 0.4268, 0.1782], ["O", 0.0925, 0.4018, 0.6296], ["O", 0.7544, 0.6134, 0.6888], ["O", 0.7182, 0.0682, 0.7658], ["Si", 0.0317, 0.4455, 0.3031], ["O", 0.1875, 0.7, 0.3165], ["O", 0.971, 0.3752, 0.9754], ["O", 0.7347, 0.2649, 0.8644], ["O", 0.5426, 0.6634, 0.5437], ["O", 0.9682, 0.3105, 0.7714], ["Si", 0.0762, 0.0753, 0.929], ["Si", 0.6811, 0.1413, 0.8636], ["Si", 0.4344, 0.5849, 0.5192], ["O", 0.8703, 0.9716, 0.0857], ["O", 0.0029, 0.7717, 0.3754], ["O", 0.7644, 0.7251, 0.2303], ["O", 0.544, 0.8766, 0.8338], ["O", 0.8585, 0.1736, 0.4175], ["O", 0.21, 0.6412, 0.8921], ["Si", 0.4464, 0.7054, 0.0958], ["O", 0.1511, 0.1203, 0.0344], ["Si", 0.6698, 0.3605, 0.8106], ["Si", 0.2351, 0.706, 0.5818], ["O", 0.5548, 0.0414, 0.1372], ["O", 0.3978, 0.7768, 0.1897], ["O", 0.1666, 0.0813, 0.838], ["O", 0.8805, 0.6386, 0.8664], ["O", 0.4697, 0.7808, 0.9973], ["Si", 0.0831, 0.6747, 0.3872], ["Hf", 0.6973, 0.9166, 0.7991], ["O", 0.548, 0.3584, 0.8648], ["Si", 0.0135, 0.4724, 0.0608], ["Si", 0.9095, 0.899, 0.9891], ["Hf", 0.6848, 0.204, 0.3728], ["O", 0.2296, 0.1911, 0.2792], ["O", 0.6368, 0.3359, 0.6874], ["O", 0.2759, 0.8226, 0.5395], ["Si", 0.4432, 0.804, 0.8763], ["O", 0.8975, 0.3282, 0.5677], ["O", 0.3836, 0.5724, 0.3988], ["O", 0.9482, 0.3604, 0.3641], ["Si", 0.4756, 0.2477, 0.8265], ["Hf", 0.25, 0.2399, 0.9954], ["O", 0.0002, 0.0764, 0.302], ["O", 0.3899, 0.342, 0.3005], ["Hf", 0.7117, 0.0078, 0.1064], ["O", 0.3495, 0.6092, 0.0568], ["O", 0.3932, 0.1831, 0.1442], ["O", 0.5836, 0.219, 0.2543], ["Si", 0.9454, 0.279, 0.4602], ["Hf", 0.6942, 0.7082, 0.5892], ["O", 0.9201, 0.4977, 0.7096], ["Hf", 0.2428, 0.7953, 0.2103], ["Si", 0.2738, 0.7193, 0.8122], ["Si", 0.0158, 0.2909, 0.8893], ["O", 0.008, 0.5659, 0.3449], ["O", 0.1938, 0.9403, 0.2256], ["O", 0.5479, 0.1472, 0.8472], ["O", 0.7825, 0.7243, 0.4685], ["Hf", 0.5201, 0.3159, 0.5716], ["O", 0.8385, 0.9505, 0.372], ["O", 0.7484, 0.6659, 0.028], ["Si", 0.1545, 0.3036, 0.5743], ["O", 0.15, 0.3095, 0.9025], ["O", 0.159, 0.4298, 0.332], ["O", 0.3152, 0.8422, 0.8632], ["O", 0.1286, 0.659, 0.5078], ["Hf", 0.1585, 0.055, 0.3197], ["O", 0.2011, 0.718, 0.7034], ["O", 0.639, 0.3118, 0.47], ["O", 0.0187, 0.9566, 0.9388], ["O", 0.4209, 0.9701, 0.4848], ["Si", 0.4931, 0.1239, 0.2067], ["O", 0.9344, 0.5699, 0.0528], ["O", 0.3613, 0.2158, 0.8845], ["Si", 0.2206, 0.6211, 0.0176], ["O", 0.301, 0.0095, 0.6501], ["O", 0.457, 0.4569, 0.5397], ["O", 0.1793, 0.2161, 0.6591], ["O", 0.7034, 0.0739, 0.967], ["O", 0.1803, 0.7254, 0.081], ["O", 0.2108, 0.0039, 0.4559]]}, "run_times": ["r²SCAN and HSE06 on the channel's crystal in our DFT code (8 atoms): 8 s on 16 vCPUs (Intel Xeon).", "melt, quench and vibrations of the glass with PET-MAD, 6 runs (111 atoms): 2,100 to 2,562 s each on 4 vCPUs (AMD EPYC).", "r²SCAN relaxation of the glass in our DFT code, 6 runs (111 atoms): 136 to 384 s each on 16 vCPUs (AMD EPYC, Intel Xeon).", "levels of the glass in our DFT code, once with HSE06 and twice with dielectric-dependent PBE0, 6 runs (111 atoms): 381 to 595 s each on 16 vCPUs (AMD EPYC, Intel Xeon).", "melt and quench of the insulator on the channel with PET-MAD, 10 runs (282 atoms): 1,130 to 2,326 s each on 16 vCPUs (AMD EPYC).", "r²SCAN relaxation of the stack in our DFT code, 10 runs (378 atoms): 210 to 433 s each on 16 vCPUs (AMD EPYC, Intel Xeon)."]}